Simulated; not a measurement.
{"formula": "TiFe4Ga3", "space_group": "Pmmm", "property": "magnetic moments under pressure", "method": {"name": "r²SCAN, from cells of slightly less and more volume with the shape and atoms relaxed, at 0 K", "program": "dft", "known_error": "In our tests of r²SCAN on three strongly magnetic metals, the net moment's fall with pressure was within 12% of the measured one in two of them, but three times too small in YFe₂, and in 29 crystals whose d ln m/d ln V was 1 or more, another meta-GGA found no magnetic order in half, and typically differed by a factor of two in the rest."}, "notes": ["The remaining notes are on the crystal's structure and ground state.", "r²SCAN puts the magnetic metals Cr, Fe and Co too low in energy beside many of their compounds, so one that has been made can seem unstable, most of all where that element is among its competing phases.", "r²SCAN can give a metal moments that are too large, or that the real one lacks, and can choose the wrong order."], "caution": "The crystal's structure or ground state is in some doubt; see the notes after the results.", "structure": {"cell": {"a": 3.797, "b": 3.79, "c": 7.407}, "sites": [["Ti", "1a", 0, 0, 0], ["Fe", "1f", 0.5, 0.5, 0], ["Fe", "1h", 0.5, 0.5, 0.5], ["Fe", "2s", 0.5, 0, 0.2571], ["Ga", "1c", 0, 0, 0.5], ["Ga", "2r", 0, 0.5, 0.2518]], "relaxed_in": "r²SCAN", "starting_structure": "a calculated one from the Alexandria database"}, "values": {"log_moment_slope_with_log_volume": 0.94, "hydrostatic_bulk_modulus_GPa": 128}, "ground_state": {"method": "r²SCAN", "program": "dft", "energy_above_hull_meV_per_atom": 128, "magnetic_order": "ferrimagnetic"}, "notes_on_the_results": {"notes": ["With 2% less and more volume (steps of 0.02 in ln V), and the shape and atoms relaxed, in the same magnetic order, the pressure changes by +2.67 and −2.45 GPa, which is a bulk modulus of 128 GPa. Each 1% of volume changes a by 0.43%, b by 0.31% and c by 0.26%.", "The integral of the spin density's size, which is 1.57 μB per atom, changes by −1.91% when squeezed and by +1.84% when stretched, so d ln m/d ln V is 0.94. The net moment changes by −0.131 and +0.122 μB per formula unit.", "The remaining notes are on the crystal's structure and ground state.", "The crystal's relaxation moved far from the starting structure."]}, "run_times": {"this_property": ["r²SCAN relaxation in a fixed cell, 8 runs (8 atoms, 810 k-points, spin-polarised): from 10 s (1 step) to 57 s (3 steps) on 16 vCPUs, summing to 4.2 min."]}}